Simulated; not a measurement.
{"formula": "C11H9F3N4O2", "space_group": "P-1", "property": "effective masses", "method": {"name": "r²SCAN+rVV10 without spin–orbit coupling or phonons, as the bare bands' conductivity masses, averaged over each edge's carriers at 300 K", "program": "The DFT code and BoltzTraP2 26.3.1"}, "notes": ["A carrier's mass is the harmonic mean over directions.", "The distance to the next band is the least at one k-point, among the states within 0.1 eV of the edge.", "A density-of-states mass gives the effective density of states at 300 K, and can lie under the conductivity mass where a band isn't parabolic.", "Values are capped at 50 mₑ. A heavier mass is only rough, and the interpolation's noise can make it far too light.", "Coordinates of k are in the reciprocal axes of the conventional cell."], "caution": "The crystal's structure or ground state is in some doubt; see the notes after the results.", "structure": {"cell": {"a": 4.839, "b": 8.542, "c": 13.46, "alpha": 93.08, "beta": 96.93, "gamma": 92.16}, "sites": [["C", "2i", 0.0512, 0.2528, 0.1142], ["C", "2i", 0.0605, 0.1821, 0.686], ["C", "2i", 0.0584, 0.2261, 0.0102], ["C", "2i", 0.06, 0.1892, 0.788], ["C", "2i", 0.1227, 0.7152, 0.1635], ["C", "2i", 0.121, 0.7289, 0.375], ["C", "2i", 0.1178, 0.7412, 0.4856], ["C", "2i", 0.2648, 0.1672, 0.1585], ["C", "2i", 0.305, 0.6362, 0.3318], ["C", "2i", 0.3105, 0.6296, 0.2281], ["C", "2i", 0.3757, 0.1502, 0.2649], ["H", "2i", 0.0854, 0.6732, 0.8487], ["H", "2i", 0.203, 0.1066, 0.6524], ["H", "2i", 0.2013, 0.1213, 0.8342], ["H", "2i", 0.2639, 0.6365, 0.0369], ["H", "2i", 0.2749, 0.2291, 0.3141], ["H", "2i", 0.3409, 0.0306, 0.2872], ["H", "2i", 0.4502, 0.5675, 0.3764], ["H", "2i", 0.4009, 0.8205, 0.7225], ["H", "2i", 0.4579, 0.9771, 0.9153], ["O", "2i", 0.3251, 0.5337, 0.7474], ["O", "2i", 0.4627, 0.4756, 0.8994], ["N", "2i", 0.1186, 0.7061, 0.0626], ["N", "2i", 0.2588, 0.1299, 0.9909], ["N", "2i", 0.3802, 0.0963, 0.0827], ["N", "2i", 0.4822, 0.4658, 0.8081], ["F", "2i", 0.1449, 0.2641, 0.4895], ["F", "2i", 0.2373, 0.8796, 0.5274], ["F", "2i", 0.2541, 0.6269, 0.5325]], "relaxed_in": "r²SCAN+rVV10", "starting_structure": "a measured one from the Crystallography Open Database"}, "values": {"electron_mass_mₑ": 17, "electron_masses_by_direction_mₑ": {"along a": 5.9, "at 6° from the normal to the ac plane": "over 50", "at 9° from c": "over 50"}, "electron_density_of_states_mass_mₑ": 9.6, "effective_density_of_conduction_states_at_300_K_per_cm3": 7.4e+20, "conduction_bottom_at": "zone-boundary point k = (0, 0.5, 0)", "distance_to_the_next_conduction_band_eV": 0.05, "hole_mass_mₑ": 16, "hole_masses_by_direction_mₑ": {"at 30° from [110]": 8.9, "along [1−10]": 14, "normal to the ab plane": "over 50"}, "hole_density_of_states_mass_mₑ": 8.4, "effective_density_of_valence_states_at_300_K_per_cm3": 6.1e+20, "valence_top_at": "zone-boundary point k = (−0.5, 0.5, 0.5)", "distance_to_the_next_valence_band_eV": 0.02}, "ground_state": {"method": "r²SCAN+rVV10", "program": "dft", "energy_above_hull_meV_per_atom": 373, "magnetic_order": "none"}, "notes_on_the_results": {"notes": ["Electrons, whose edge lies at the zone-boundary point k = (0, 0.5, 0): 5.93 mₑ along a, 420 at 6° from the normal to the ac plane and 470 at 9° from c, with a harmonic mean of 17.3. Their density-of-states mass, with all bands and valleys, is 9.58 mₑ. At the edge's own wavevector, the next band lies 0.11 eV higher. Among the states within 0.1 eV of the edge, that vertical distance falls to about 0.05 eV.", "Holes, whose edge lies at the zone-boundary point k = (−0.5, 0.5, 0.5): 8.90 mₑ at 30° from [110], 14.0 along [1−10] and 470 normal to the ab plane, with a harmonic mean of 16.1. Their density-of-states mass, with all bands and valleys, is 8.41 mₑ. At the edge's own wavevector, the next band lies 0.12 eV lower. Among the states within 0.1 eV of the edge, that vertical distance falls to about 0.02 eV.", "The remaining notes are on the crystal's structure and ground state.", "Its volume ends 5% smaller than in the measured structure from which it began. The calculation leaves out thermal and zero-point expansion.", "In our tests on crystals of molecules, so narrow a gap in r²SCAN+rVV10 was typically 25 to 40% narrower than HSE06's, which may itself be too narrow."], "on_the_method": {"known_error": "We have no test on crystals of molecules or on bands as narrow as its electrons' and holes', whose masses depend strongly on the functional, and whose real carriers often hop as small polarons."}}, "run_times": {"this_property": ["r²SCAN+rVV10 single point with band energies, 4 runs (58 atoms, 20 k-points): from 34 s (bands at 241 k-points) to 52 s (bands at 320 k-points) on 16 vCPUs, summing to 2.9 min.", "BoltzTraP2, band interpolation and Boltzmann transport (58 atoms, 4 bands, 259 irreducible k-points): 2 s on 4 vCPUs (AMD EPYC).", "Together these used 47 vCPU-minutes."]}}